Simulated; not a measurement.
{"series": "the step X• + H₂ → X–H + H (X is the site's own atom), at the dangling bonds in a stack of SiO₂ on Si(001) (model 2)", "what_changes": "the site", "about": "These values are gathered from the members' own records, and the series may have further members that aren't given here. A pair of members is compared in the methods that have both. The methods disagree on it if two put it in opposite orders, each by more than any stated margin, and it's otherwise too close to tell if one is within that margin. Signs are counted likewise. A percentage is null where the mean size is within the margin. Agreement between methods doesn't show that they're right.", "quantities": [{"quantity": "the barrier from the start, in eV", "methods_and_checks": ["Plane-wave PAW DFT, with waves that fade out about a cutoff of 510 eV and end at 561, the one k-point (¼, ¼, ¼) and 0.01 eV of Gaussian smearing. A learned potential proposed each route, and r²SCAN and HSE06 each relaxed its ends and its elastic band, unless a member's note says otherwise. The other hybrids are single points on HSE06's path, and the other functionals on r²SCAN's. Each member has its own lowest route, so the partner atoms can differ, as well as what the series changes. A route has a start and an end. Each is this route's own local minimum, with the reactants or the products side by side, and their lowest form can lie well under it. A site alone was relaxed once from the clean stack's structure, with no search for lower forms. Against 10 measured activation energies of H₂'s reaction with dangling bonds and of the H's loss, with zero-point terms, HSE06 was 0.35 eV off on average (16% of their size). That missed our marks, but beat predicting no change between like cases. The others' mean misses were: HISS 0.36 eV (17%), r²SCAN 0.39 eV (18%). At the Si and Ge of a channel, its barriers counted from H₂ in the gas were on average 0.33 eV too low (21%), and its energies to free an H atom 0.48 eV too high (18%). Some of the measured barriers count from H₂ dissolved in the oxide, which could move that first error by 0.1 eV (6%) either way. Those are all in Si, SiGe, SiC or SiO₂, and no other material's, passivant's or step's energy was checked."], "members": [{"member": "a dangling bond on Si, backed by three O, at H141, 2.6 Å into the amorphous SiO₂ from interface 1, Si(001) under SiO₂", "note": "In r²SCAN another route's start, with the reactants placed otherwise, lies 0.29 eV under this one's, so the barrier from there is that much higher. In r²SCAN another route's end, with the products placed otherwise, lies 0.10 eV under this one's, so the barrier from there is that much higher.", "HSE06": 0.41, "HISS": 0.46, "LC-ωPBE": 0.49, "r²SCAN": 0.4, "r²SCAN+rVV10": 0.4, "RPBE": 0.42}, {"member": "a dangling bond on Si, backed by three Si (a centre of the Pb family), at H132, 1.1 Å into the Si from interface 1, Si(001) under SiO₂", "note": "In HSE06 and r²SCAN the H that is given off ends bonded to Si127, and not as a free atom.", "HSE06": 0.91, "HISS": 1.08, "LC-ωPBE": 1.21, "r²SCAN": 0.83, "r²SCAN+rVV10": 0.83, "RPBE": 0.72}, {"member": "a dangling bond on Si, backed by three Si (a centre of the Pb family), at H136, 1.2 Å into the Si from interface 2, Si(001) under SiO₂", "note": "In HSE06 and r²SCAN the H that is given off ends bonded to Si8 and Si13, and not as a free atom.", "HSE06": 0.47, "HISS": 0.63, "LC-ωPBE": 0.77, "r²SCAN": 0.44, "r²SCAN+rVV10": 0.45, "RPBE": 0.34}, {"member": "a dangling bond on Si, backed by three Si (a model of the Pb1 centre), at H139, 1.1 Å into the Si from interface 2, Si(001) under SiO₂", "note": "In HSE06 and r²SCAN the H that is given off ends bonded to Si169, and not as a free atom.", "HSE06": 1.02, "HISS": 1.21, "LC-ωPBE": 1.31, "r²SCAN": 0.98, "r²SCAN+rVV10": 0.98, "RPBE": 0.89}, {"member": "a dangling bond on Si, backed by two O and one Si, at H134, 0.9 Å into the amorphous SiO₂ from interface 1, Si(001) under SiO₂", "note": "In HSE06 the program warned that an end may lie above its minimum, which would make the barrier from it too low. In r²SCAN the end lies under 0.03 eV below the top, and so is hardly a minimum.", "HSE06": 0.87, "HISS": 0.81, "LC-ωPBE": 0.8, "r²SCAN": 0.88, "r²SCAN+rVV10": 0.87, "RPBE": 1.04}], "agreement": {"margin": 0.05, "all methods": {"on_each_member's_sign": {"agree": 5, "disagree": 0}, "on_each_pair's_order": {"agree": 6, "disagree": 3, "too_close_to_tell": 1}}, "HISS against HSE06": {"on_each_member's_sign": {"agree": 5, "disagree": 0}, "on_each_pair's_order": {"agree": 9, "disagree": 0, "too_close_to_tell": 1}, "mean_difference": 0.102, "mean_absolute_difference_as_percent_of_the_mean_size": 17.1, "mean_absolute_difference_in_changes_between_members_as_percent_of_their_mean_size": 37.3}, "LC-ωPBE against HSE06": {"on_each_member's_sign": {"agree": 5, "disagree": 0}, "on_each_pair's_order": {"agree": 8, "disagree": 0, "too_close_to_tell": 2}, "mean_difference": 0.18, "mean_absolute_difference_as_percent_of_the_mean_size": 28.3, "mean_absolute_difference_in_changes_between_members_as_percent_of_their_mean_size": 57.8}, "r²SCAN against HSE06": {"on_each_member's_sign": {"agree": 5, "disagree": 0}, "on_each_pair's_order": {"agree": 8, "disagree": 0, "too_close_to_tell": 2}, "mean_difference": -0.03, "mean_absolute_difference_as_percent_of_the_mean_size": 4.6, "mean_absolute_difference_in_changes_between_members_as_percent_of_their_mean_size": 12.7}, "r²SCAN+rVV10 against HSE06": {"on_each_member's_sign": {"agree": 5, "disagree": 0}, "on_each_pair's_order": {"agree": 8, "disagree": 0, "too_close_to_tell": 2}, "mean_difference": -0.03, "mean_absolute_difference_as_percent_of_the_mean_size": 4.1, "mean_absolute_difference_in_changes_between_members_as_percent_of_their_mean_size": 11.4}, "RPBE against HSE06": {"on_each_member's_sign": {"agree": 5, "disagree": 0}, "on_each_pair's_order": {"agree": 7, "disagree": 2, "too_close_to_tell": 1}, "mean_difference": -0.054, "mean_absolute_difference_as_percent_of_the_mean_size": 17.1, "mean_absolute_difference_in_changes_between_members_as_percent_of_their_mean_size": 51.8}}}, {"quantity": "the reverse barrier, in eV", "methods_and_checks": ["Plane-wave PAW DFT, with waves that fade out about a cutoff of 510 eV and end at 561, the one k-point (¼, ¼, ¼) and 0.01 eV of Gaussian smearing. A learned potential proposed each route, and r²SCAN and HSE06 each relaxed its ends and its elastic band, unless a member's note says otherwise. The other hybrids are single points on HSE06's path, and the other functionals on r²SCAN's. Each member has its own lowest route, so the partner atoms can differ, as well as what the series changes. A route has a start and an end. Each is this route's own local minimum, with the reactants or the products side by side, and their lowest form can lie well under it. A site alone was relaxed once from the clean stack's structure, with no search for lower forms. Against 10 measured activation energies of H₂'s reaction with dangling bonds and of the H's loss, with zero-point terms, HSE06 was 0.35 eV off on average (16% of their size). That missed our marks, but beat predicting no change between like cases. The others' mean misses were: HISS 0.36 eV (17%), r²SCAN 0.39 eV (18%). At the Si and Ge of a channel, its barriers counted from H₂ in the gas were on average 0.33 eV too low (21%), and its energies to free an H atom 0.48 eV too high (18%). Some of the measured barriers count from H₂ dissolved in the oxide, which could move that first error by 0.1 eV (6%) either way. Those are all in Si, SiGe, SiC or SiO₂, and no other material's, passivant's or step's energy was checked."], "members": [{"member": "a dangling bond on Si, backed by three O, at H141, 2.6 Å into the amorphous SiO₂ from interface 1, Si(001) under SiO₂", "note": "In r²SCAN another route's start, with the reactants placed otherwise, lies 0.29 eV under this one's, so the barrier from there is that much higher. In r²SCAN another route's end, with the products placed otherwise, lies 0.10 eV under this one's, so the barrier from there is that much higher.", "HSE06": 0.26, "HISS": 0.36, "LC-ωPBE": 0.38, "r²SCAN": 0.22, "r²SCAN+rVV10": 0.22, "RPBE": 0.14}, {"member": "a dangling bond on Si, backed by three Si (a centre of the Pb family), at H136, 1.2 Å into the Si from interface 2, Si(001) under SiO₂", "note": "In HSE06 and r²SCAN the H that is given off ends bonded to Si8 and Si13, and not as a free atom.", "HSE06": 0.6, "HISS": 0.76, "LC-ωPBE": 0.87, "r²SCAN": 0.55, "r²SCAN+rVV10": 0.53, "RPBE": 0.44}, {"member": "a dangling bond on Si, backed by three Si (a model of the Pb1 centre), at H139, 1.1 Å into the Si from interface 2, Si(001) under SiO₂", "note": "In HSE06 and r²SCAN the H that is given off ends bonded to Si169, and not as a free atom.", "HSE06": 0.65, "HISS": 0.8, "LC-ωPBE": 0.89, "r²SCAN": 0.61, "r²SCAN+rVV10": 0.59, "RPBE": 0.52}, {"member": "a dangling bond on Si, backed by two O and one Si, at H134, 0.9 Å into the amorphous SiO₂ from interface 1, Si(001) under SiO₂", "note": "In HSE06 the program warned that an end may lie above its minimum, which would make the barrier from it too low. In r²SCAN the end lies under 0.03 eV below the top, and so is hardly a minimum.", "HSE06": 0.06, "HISS": 0.09, "LC-ωPBE": 0.11, "r²SCAN": 0.0, "r²SCAN+rVV10": 0.0, "RPBE": 0.02}], "agreement": {"margin": 0.05, "all methods": {"on_each_member's_sign": {"agree": 3, "disagree": 0, "too_close_to_tell": 1}, "on_each_pair's_order": {"agree": 5, "disagree": 0, "too_close_to_tell": 1}}, "HISS against HSE06": {"on_each_member's_sign": {"agree": 4, "disagree": 0}, "on_each_pair's_order": {"agree": 5, "disagree": 0, "too_close_to_tell": 1}, "mean_difference": 0.11, "mean_absolute_difference_as_percent_of_the_mean_size": 28.0, "mean_absolute_difference_in_changes_between_members_as_percent_of_their_mean_size": 20.9}, "LC-ωPBE against HSE06": {"on_each_member's_sign": {"agree": 4, "disagree": 0}, "on_each_pair's_order": {"agree": 5, "disagree": 0, "too_close_to_tell": 1}, "mean_difference": 0.17, "mean_absolute_difference_as_percent_of_the_mean_size": 43.3, "mean_absolute_difference_in_changes_between_members_as_percent_of_their_mean_size": 37.0}, "r²SCAN against HSE06": {"on_each_member's_sign": {"agree": 3, "disagree": 0, "too_close_to_tell": 1}, "on_each_pair's_order": {"agree": 5, "disagree": 0, "too_close_to_tell": 1}, "mean_difference": -0.0475, "mean_absolute_difference_as_percent_of_the_mean_size": 12.1, "mean_absolute_difference_in_changes_between_members_as_percent_of_their_mean_size": 3.3}, "r²SCAN+rVV10 against HSE06": {"on_each_member's_sign": {"agree": 3, "disagree": 0, "too_close_to_tell": 1}, "on_each_pair's_order": {"agree": 5, "disagree": 0, "too_close_to_tell": 1}, "mean_difference": -0.0575, "mean_absolute_difference_as_percent_of_the_mean_size": 14.6, "mean_absolute_difference_in_changes_between_members_as_percent_of_their_mean_size": 4.3}, "RPBE against HSE06": {"on_each_member's_sign": {"agree": 3, "disagree": 0, "too_close_to_tell": 1}, "on_each_pair's_order": {"agree": 5, "disagree": 0, "too_close_to_tell": 1}, "mean_difference": -0.112, "mean_absolute_difference_as_percent_of_the_mean_size": 28.7, "mean_absolute_difference_in_changes_between_members_as_percent_of_their_mean_size": 17.5}}}, {"quantity": "the reaction energy, in eV", "methods_and_checks": ["Plane-wave PAW DFT, with waves that fade out about a cutoff of 510 eV and end at 561, the one k-point (¼, ¼, ¼) and 0.01 eV of Gaussian smearing. A learned potential proposed each route, and r²SCAN and HSE06 each relaxed its ends and its elastic band, unless a member's note says otherwise. The other hybrids are single points on HSE06's path, and the other functionals on r²SCAN's. Each member has its own lowest route, so the partner atoms can differ, as well as what the series changes. A route has a start and an end. Each is this route's own local minimum, with the reactants or the products side by side, and their lowest form can lie well under it. A site alone was relaxed once from the clean stack's structure, with no search for lower forms. Against 10 measured activation energies of H₂'s reaction with dangling bonds and of the H's loss, with zero-point terms, HSE06 was 0.35 eV off on average (16% of their size). That missed our marks, but beat predicting no change between like cases. The others' mean misses were: HISS 0.36 eV (17%), r²SCAN 0.39 eV (18%). At the Si and Ge of a channel, its barriers counted from H₂ in the gas were on average 0.33 eV too low (21%), and its energies to free an H atom 0.48 eV too high (18%). Some of the measured barriers count from H₂ dissolved in the oxide, which could move that first error by 0.1 eV (6%) either way. Those are all in Si, SiGe, SiC or SiO₂, and no other material's, passivant's or step's energy was checked."], "members": [{"member": "a dangling bond on Si, backed by three O, at H141, 2.6 Å into the amorphous SiO₂ from interface 1, Si(001) under SiO₂", "note": "In r²SCAN another route's start, with the reactants placed otherwise, lies 0.29 eV under this one's, so the barrier from there is that much higher. In r²SCAN another route's end, with the products placed otherwise, lies 0.10 eV under this one's, so the barrier from there is that much higher.", "HSE06": 0.15, "HISS": 0.1, "LC-ωPBE": 0.11, "r²SCAN": 0.18, "r²SCAN+rVV10": 0.17, "RPBE": 0.28}, {"member": "a dangling bond on Si, backed by three Si (a centre of the Pb family), at H136, 1.2 Å into the Si from interface 2, Si(001) under SiO₂", "note": "In HSE06 and r²SCAN the H that is given off ends bonded to Si8 and Si13, and not as a free atom.", "HSE06": -0.13, "HISS": -0.14, "LC-ωPBE": -0.1, "r²SCAN": -0.11, "r²SCAN+rVV10": -0.08, "RPBE": -0.1}, {"member": "a dangling bond on Si, backed by three Si (a model of the Pb1 centre), at H139, 1.1 Å into the Si from interface 2, Si(001) under SiO₂", "note": "In HSE06 and r²SCAN the H that is given off ends bonded to Si169, and not as a free atom.", "HSE06": 0.37, "HISS": 0.41, "LC-ωPBE": 0.42, "r²SCAN": 0.37, "r²SCAN+rVV10": 0.39, "RPBE": 0.37}, {"member": "a dangling bond on Si, backed by two O and one Si, at H134, 0.9 Å into the amorphous SiO₂ from interface 1, Si(001) under SiO₂", "note": "In HSE06 the program warned that an end may lie above its minimum, which would make the barrier from it too low. In r²SCAN the end lies under 0.03 eV below the top, and so is hardly a minimum.", "HSE06": 0.81, "HISS": 0.73, "LC-ωPBE": 0.68, "r²SCAN": 0.88, "r²SCAN+rVV10": 0.87, "RPBE": 1.02}], "agreement": {"margin": 0.05, "all methods": {"on_each_member's_sign": {"agree": 4, "disagree": 0}, "on_each_pair's_order": {"agree": 6, "disagree": 0}}, "HISS against HSE06": {"on_each_member's_sign": {"agree": 4, "disagree": 0}, "on_each_pair's_order": {"agree": 6, "disagree": 0}, "mean_difference": -0.025, "mean_absolute_difference_as_percent_of_the_mean_size": 12.3, "mean_absolute_difference_in_changes_between_members_as_percent_of_their_mean_size": 13.2}, "LC-ωPBE against HSE06": {"on_each_member's_sign": {"agree": 4, "disagree": 0}, "on_each_pair's_order": {"agree": 6, "disagree": 0}, "mean_difference": -0.0225, "mean_absolute_difference_as_percent_of_the_mean_size": 17.1, "mean_absolute_difference_in_changes_between_members_as_percent_of_their_mean_size": 20.1}, "r²SCAN against HSE06": {"on_each_member's_sign": {"agree": 4, "disagree": 0}, "on_each_pair's_order": {"agree": 6, "disagree": 0}, "mean_difference": 0.03, "mean_absolute_difference_as_percent_of_the_mean_size": 8.2, "mean_absolute_difference_in_changes_between_members_as_percent_of_their_mean_size": 7.2}, "r²SCAN+rVV10 against HSE06": {"on_each_member's_sign": {"agree": 4, "disagree": 0}, "on_each_pair's_order": {"agree": 6, "disagree": 0}, "mean_difference": 0.0375, "mean_absolute_difference_as_percent_of_the_mean_size": 10.3, "mean_absolute_difference_in_changes_between_members_as_percent_of_their_mean_size": 4.9}, "RPBE against HSE06": {"on_each_member's_sign": {"agree": 4, "disagree": 0}, "on_each_pair's_order": {"agree": 6, "disagree": 0}, "mean_difference": 0.0925, "mean_absolute_difference_as_percent_of_the_mean_size": 25.3, "mean_absolute_difference_in_changes_between_members_as_percent_of_their_mean_size": 24.0}}}, {"quantity": "the top's height over the separated reactants, with the site neutral, any molecule in the gas and any carrier at the band edge of Si, in eV", "methods_and_checks": ["Plane-wave PAW DFT, with waves that fade out about a cutoff of 510 eV and end at 561, the one k-point (¼, ¼, ¼) and 0.01 eV of Gaussian smearing. A learned potential proposed each route, and r²SCAN and HSE06 each relaxed its ends and its elastic band, unless a member's note says otherwise. The other hybrids are single points on HSE06's path, and the other functionals on r²SCAN's. Each member has its own lowest route, so the partner atoms can differ, as well as what the series changes. A route has a start and an end. Each is this route's own local minimum, with the reactants or the products side by side, and their lowest form can lie well under it. A site alone was relaxed once from the clean stack's structure, with no search for lower forms. Against 10 measured activation energies of H₂'s reaction with dangling bonds and of the H's loss, with zero-point terms, HSE06 was 0.35 eV off on average (16% of their size). That missed our marks, but beat predicting no change between like cases. The others' mean misses were: HISS 0.36 eV (17%), r²SCAN 0.39 eV (18%). At the Si and Ge of a channel, its barriers counted from H₂ in the gas were on average 0.33 eV too low (21%), and its energies to free an H atom 0.48 eV too high (18%). Some of the measured barriers count from H₂ dissolved in the oxide, which could move that first error by 0.1 eV (6%) either way. Those are all in Si, SiGe, SiC or SiO₂, and no other material's, passivant's or step's energy was checked."], "members": [{"member": "a dangling bond on Si, backed by three O, at H141, 2.6 Å into the amorphous SiO₂ from interface 1, Si(001) under SiO₂", "note": "In r²SCAN another route's start, with the reactants placed otherwise, lies 0.29 eV under this one's, so the barrier from there is that much higher. In r²SCAN another route's end, with the products placed otherwise, lies 0.10 eV under this one's, so the barrier from there is that much higher.", "HSE06": 0.72, "HISS": 0.71, "LC-ωPBE": 0.76, "r²SCAN": 0.65, "r²SCAN+rVV10": 0.57, "RPBE": 1.04}, {"member": "a dangling bond on Si, backed by three Si (a centre of the Pb family), at H132, 1.1 Å into the Si from interface 1, Si(001) under SiO₂", "note": "In HSE06 and r²SCAN the H that is given off ends bonded to Si127, and not as a free atom.", "HSE06": 1.1, "HISS": 1.24, "LC-ωPBE": 1.39, "r²SCAN": 0.97, "r²SCAN+rVV10": 0.88, "RPBE": 1.16}, {"member": "a dangling bond on Si, backed by three Si (a centre of the Pb family), at H136, 1.2 Å into the Si from interface 2, Si(001) under SiO₂", "note": "In HSE06 and r²SCAN the H that is given off ends bonded to Si8 and Si13, and not as a free atom.", "HSE06": 0.83, "HISS": 0.94, "LC-ωPBE": 1.11, "r²SCAN": 0.73, "r²SCAN+rVV10": 0.65, "RPBE": 0.95}, {"member": "a dangling bond on Si, backed by three Si (a model of the Pb1 centre), at H139, 1.1 Å into the Si from interface 2, Si(001) under SiO₂", "note": "In HSE06 and r²SCAN the H that is given off ends bonded to Si169, and not as a free atom.", "HSE06": 1.25, "HISS": 1.4, "LC-ωPBE": 1.53, "r²SCAN": 1.14, "r²SCAN+rVV10": 1.04, "RPBE": 1.34}, {"member": "a dangling bond on Si, backed by two O and one Si, at H134, 0.9 Å into the amorphous SiO₂ from interface 1, Si(001) under SiO₂", "note": "In HSE06 the program warned that an end may lie above its minimum, which would make the barrier from it too low. In r²SCAN the end lies under 0.03 eV below the top, and so is hardly a minimum.", "HSE06": 0.87, "HISS": 0.81, "LC-ωPBE": 0.82, "r²SCAN": 0.85, "r²SCAN+rVV10": 0.75, "RPBE": 1.13}], "agreement": {"margin": 0.05, "all methods": {"on_each_member's_sign": {"agree": 5, "disagree": 0}, "on_each_pair's_order": {"agree": 7, "disagree": 2, "too_close_to_tell": 1}}, "HISS against HSE06": {"on_each_member's_sign": {"agree": 5, "disagree": 0}, "on_each_pair's_order": {"agree": 9, "disagree": 0, "too_close_to_tell": 1}, "mean_difference": 0.066, "mean_absolute_difference_as_percent_of_the_mean_size": 9.9, "mean_absolute_difference_in_changes_between_members_as_percent_of_their_mean_size": 42.9}, "LC-ωPBE against HSE06": {"on_each_member's_sign": {"agree": 5, "disagree": 0}, "on_each_pair's_order": {"agree": 9, "disagree": 0, "too_close_to_tell": 1}, "mean_difference": 0.168, "mean_absolute_difference_as_percent_of_the_mean_size": 19.7, "mean_absolute_difference_in_changes_between_members_as_percent_of_their_mean_size": 69.2}, "r²SCAN against HSE06": {"on_each_member's_sign": {"agree": 5, "disagree": 0}, "on_each_pair's_order": {"agree": 9, "disagree": 0, "too_close_to_tell": 1}, "mean_difference": -0.086, "mean_absolute_difference_as_percent_of_the_mean_size": 9.0, "mean_absolute_difference_in_changes_between_members_as_percent_of_their_mean_size": 19.5}, "r²SCAN+rVV10 against HSE06": {"on_each_member's_sign": {"agree": 5, "disagree": 0}, "on_each_pair's_order": {"agree": 9, "disagree": 0, "too_close_to_tell": 1}, "mean_difference": -0.176, "mean_absolute_difference_as_percent_of_the_mean_size": 18.4, "mean_absolute_difference_in_changes_between_members_as_percent_of_their_mean_size": 19.5}, "RPBE against HSE06": {"on_each_member's_sign": {"agree": 5, "disagree": 0}, "on_each_pair's_order": {"agree": 7, "disagree": 1, "too_close_to_tell": 2}, "mean_difference": 0.17, "mean_absolute_difference_as_percent_of_the_mean_size": 17.8, "mean_absolute_difference_in_changes_between_members_as_percent_of_their_mean_size": 51.9}}}, {"quantity": "the reaction energy between the separated reactants and products, in eV", "methods_and_checks": ["Plane-wave PAW DFT, with waves that fade out about a cutoff of 510 eV and end at 561, the one k-point (¼, ¼, ¼) and 0.01 eV of Gaussian smearing. A learned potential proposed each route, and r²SCAN and HSE06 each relaxed its ends and its elastic band, unless a member's note says otherwise. The other hybrids are single points on HSE06's path, and the other functionals on r²SCAN's. Each member has its own lowest route, so the partner atoms can differ, as well as what the series changes. A route has a start and an end. Each is this route's own local minimum, with the reactants or the products side by side, and their lowest form can lie well under it. A site alone was relaxed once from the clean stack's structure, with no search for lower forms. Against 10 measured activation energies of H₂'s reaction with dangling bonds and of the H's loss, with zero-point terms, HSE06 was 0.35 eV off on average (16% of their size). That missed our marks, but beat predicting no change between like cases. The others' mean misses were: HISS 0.36 eV (17%), r²SCAN 0.39 eV (18%). At the Si and Ge of a channel, its barriers counted from H₂ in the gas were on average 0.33 eV too low (21%), and its energies to free an H atom 0.48 eV too high (18%). Some of the measured barriers count from H₂ dissolved in the oxide, which could move that first error by 0.1 eV (6%) either way. Those are all in Si, SiGe, SiC or SiO₂, and no other material's, passivant's or step's energy was checked."], "members": [{"member": "a dangling bond on Si, backed by three O, at H141, 2.6 Å into the amorphous SiO₂ from interface 1, Si(001) under SiO₂", "note": "In r²SCAN another route's start, with the reactants placed otherwise, lies 0.29 eV under this one's, so the barrier from there is that much higher. In r²SCAN another route's end, with the products placed otherwise, lies 0.10 eV under this one's, so the barrier from there is that much higher.", "HSE06": 0.28, "HISS": 0.2, "LC-ωPBE": 0.23, "r²SCAN": 0.41, "r²SCAN+rVV10": 0.39, "RPBE": 0.54}, {"member": "a dangling bond on Si, backed by three Si (a centre of the Pb family), at H132, 1.1 Å into the Si from interface 1, Si(001) under SiO₂", "note": "In HSE06 and r²SCAN the H that is given off ends bonded to Si127, and not as a free atom.", "HSE06": 1.19, "HISS": 1.11, "LC-ωPBE": 1.04, "r²SCAN": 1.31, "r²SCAN+rVV10": 1.28, "RPBE": 1.42}, {"member": "a dangling bond on Si, backed by three Si (a centre of the Pb family), at H136, 1.2 Å into the Si from interface 2, Si(001) under SiO₂", "note": "In HSE06 and r²SCAN the H that is given off ends bonded to Si8 and Si13, and not as a free atom.", "HSE06": 1.13, "HISS": 1.07, "LC-ωPBE": 1.01, "r²SCAN": 1.26, "r²SCAN+rVV10": 1.23, "RPBE": 1.36}, {"member": "a dangling bond on Si, backed by three Si (a model of the Pb1 centre), at H139, 1.1 Å into the Si from interface 2, Si(001) under SiO₂", "note": "In HSE06 and r²SCAN the H that is given off ends bonded to Si169, and not as a free atom.", "HSE06": 1.23, "HISS": 1.15, "LC-ωPBE": 1.11, "r²SCAN": 1.35, "r²SCAN+rVV10": 1.32, "RPBE": 1.46}, {"member": "a dangling bond on Si, backed by two O and one Si, at H134, 0.9 Å into the amorphous SiO₂ from interface 1, Si(001) under SiO₂", "note": "In HSE06 the program warned that an end may lie above its minimum, which would make the barrier from it too low. In r²SCAN the end lies under 0.03 eV below the top, and so is hardly a minimum.", "HSE06": 0.8, "HISS": 0.71, "LC-ωPBE": 0.68, "r²SCAN": 0.92, "r²SCAN+rVV10": 0.89, "RPBE": 1.04}], "agreement": {"margin": 0.05, "all methods": {"on_each_member's_sign": {"agree": 5, "disagree": 0}, "on_each_pair's_order": {"agree": 8, "disagree": 0, "too_close_to_tell": 2}}, "HISS against HSE06": {"on_each_member's_sign": {"agree": 5, "disagree": 0}, "on_each_pair's_order": {"agree": 8, "disagree": 0, "too_close_to_tell": 2}, "mean_difference": -0.078, "mean_absolute_difference_as_percent_of_the_mean_size": 8.4, "mean_absolute_difference_in_changes_between_members_as_percent_of_their_mean_size": 2.6}, "LC-ωPBE against HSE06": {"on_each_member's_sign": {"agree": 5, "disagree": 0}, "on_each_pair's_order": {"agree": 8, "disagree": 0, "too_close_to_tell": 2}, "mean_difference": -0.112, "mean_absolute_difference_as_percent_of_the_mean_size": 12.1, "mean_absolute_difference_in_changes_between_members_as_percent_of_their_mean_size": 8.7}, "r²SCAN against HSE06": {"on_each_member's_sign": {"agree": 5, "disagree": 0}, "on_each_pair's_order": {"agree": 8, "disagree": 0, "too_close_to_tell": 2}, "mean_difference": 0.124, "mean_absolute_difference_as_percent_of_the_mean_size": 13.4, "mean_absolute_difference_in_changes_between_members_as_percent_of_their_mean_size": 1.3}, "r²SCAN+rVV10 against HSE06": {"on_each_member's_sign": {"agree": 5, "disagree": 0}, "on_each_pair's_order": {"agree": 8, "disagree": 0, "too_close_to_tell": 2}, "mean_difference": 0.096, "mean_absolute_difference_as_percent_of_the_mean_size": 10.4, "mean_absolute_difference_in_changes_between_members_as_percent_of_their_mean_size": 2.2}, "RPBE against HSE06": {"on_each_member's_sign": {"agree": 5, "disagree": 0}, "on_each_pair's_order": {"agree": 9, "disagree": 0, "too_close_to_tell": 1}, "mean_difference": 0.238, "mean_absolute_difference_as_percent_of_the_mean_size": 25.7, "mean_absolute_difference_in_changes_between_members_as_percent_of_their_mean_size": 3.1}}}]}